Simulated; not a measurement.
{"formula": "PdAs2O6", "space_group": "P-31m", "property": "quasiparticle band gap", "method": {"name": "G₀W₀ from r²SCAN, without phonons or spin–orbit coupling", "program": "VASP 6.6.1", "known_error": "We have no test on such magnets, and in our tests on 16 magnetic insulators of 3d metals, G₀W₀ from r²SCAN missed the measured gap, mostly an optical one, by 0.35 eV on average and by 1.1 at worst, and was usually too narrow."}, "notes": ["Whether the gap is direct is judged in the zone of the magnetic cell, which is twice as large as the crystal's primitive cell and folds its bands.", "Spin–orbit coupling on Pd could move the gap by tenths of an eV or more, either way.", "Excitations within a partly filled d shell can absorb light far below this gap.", "VASP gives the quasiparticle levels, in the ground state's magnetic order, and our own scripts extrapolate them in k-points and basis and interpolate them between k-points.", "The remaining notes are on the crystal's structure and ground state.", "r²SCAN can choose the wrong magnetic order, or give one to a crystal that really has none."], "values": {"band_gap_eV": 3.12, "gap_type": "indirect, but nearly direct", "least_direct_gap_eV": 3.18, "numerical_error_eV": 0.12, "band_gap_with_spin_orbit_eV": null, "band_gap_in_r²SCAN_eV": 1.87, "quasiparticle_weight_at_valence_top": 0.72, "quasiparticle_weight_at_conduction_bottom": 0.7}, "structure": {"cell": {"a": 4.842, "c": 4.688}, "sites": [["Pd", "1a", 0, 0, 0], ["As", "2d", "1/3", "2/3", 0.5], ["O", "6k", 0.3719, 0, 0.2838]], "relaxed_in": "r²SCAN", "starting_structure": "a calculated one from the Materials Project"}, "ground_state": {"method": "r²SCAN", "program": "our DFT code", "energy_above_hull_meV_per_atom": 0, "band_gap_eV": 1.91, "magnetic_order": "antiferromagnetic"}, "notes_on_the_results": {"notes": ["By their charge within the atoms' spheres, at the nearest k-points that were calculated, the states at the top are 53% Pd d and 34% O p, and those at the bottom 66% Pd d and 14% O p. In these runs r²SCAN's own gap is 1.87 eV. The electrons' permittivity ε∞, in the RPA on r²SCAN's orbitals, is 4.3 on the finest mesh, and 5.4 on the one before. The quasiparticles' weights Z are 0.72 at the top and 0.70 at the bottom.", "Convergence: meshes of 8 and 12 k-points, with the screening and the empty bands cut off at 100 eV, put the two edge states 3.17 eV apart. Extrapolating the mesh changes that by −0.04 eV, and extrapolating the basis by −0.01 eV. These steps are numerical, and only their sum is G₀W₀'s gap. The basis's effect was found on a coarse mesh, with cutoffs of up to 310 eV, and carried to these states by a fit on their orbitals. The gap's numerical error is about ±0.12 eV, mostly from the basis.", "With spin–orbit coupling and the spins along c, the gap is 3.11 eV. The shifts are those of like states in self-consistent r²SCAN+U, at the edges' k-points and others near them in energy. That run has a U of 4 eV, starts from the collinear filling of the d orbitals, and tries no other. These values with the coupling are unsure, since on Pd the coupling may be strong enough to reorder a shell or to bring another level to the gap, which such shifts would miss."]}, "run_times": {"this_property": ["Our DFT code, r²SCAN single point with band energies (18 atoms, 256 k-points, bands at 2 k-points, spin-polarised): 7 s on 16 vCPUs (Intel Xeon)."]}}